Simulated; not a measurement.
{"formula": "Li7TaO6", "space_group": "R3", "property": "lattice thermal conductivity", "of": {"temperature_K": 300}, "method": {"name": "the phonons' Boltzmann equation with three-phonon, four-phonon and isotope scattering, and wave-like tunnelling between branches, on forces from r²SCAN", "program": "The DFT code, phono3py 4.13 and FourPhonon 1.3, with our own scripts for the force constants", "known_error": "In our test of r²SCAN near 300 K on 7 crystals with such strongly damped phonons, it was typically a factor of 1.4 from the measured value, and mostly too low."}, "notes": ["The crystal is taken as perfectly ordered, and any mixing of its elements on one kind of site, as in a solid solution, would usually lower the conductivity, and greatly if their masses differ widely.", "The conductivity is a mean over directions, for the perfect lattice as it is at 0 K, whether or not that survives to this temperature.", "The force constants were fitted to the forces in 100 randomly displaced supercells, with Born charges found by perturbation theory with r²SCAN.", "The strongest bonds set the cubic forces' share, which says little of a loosely held atom.", "The carriers' medians are weighted by the heat that each mode carries, and that of the free path needn't be the product of the other two. These medians follow whichever modes still carry the heat, so more scattering can raise them.", "Branches are counted from the lowest at each wavevector.", "The phonons' mesh has 729 wavevectors, and a listed mode's share of the heat is that of all its equivalent wavevectors together. The modes nearest Γ also stand for the longer waves that the mesh misses, so their shares, and those of the lowest frequencies, depend on the mesh.", "Tunnelling between branches is in the conductivity, and is left out of the shares of the heat and of the medians. Tunnelling isn't calculated again for any figure in grains, with one isotope or without four-phonon scattering.", "The grains' walls are taken to scatter every phonon.", "Wavevectors q are in the reciprocal axes of the conventional cell.", "The values leave out spin–orbit coupling.", "The remaining notes are on the crystal's structure and ground state.", "In a wide-gap oxide of Ti, V, Nb, Ta, Mo or W, the gap in r²SCAN is typically 0 to 15% below the measured edge of absorption, by our tests."], "caution": "Some of these results are doubtful; see the notes after them.", "values": {"conductivity_W_per_m_K": 3.8, "conductivity_by_axis_W_per_m_K": {"a": 3.4, "b": 3.4, "c": 4.7}, "isotopically_pure_conductivity_W_per_m_K": 3.8, "conductivity_in_100_nm_grains_W_per_m_K": 2.9, "lattice_thermal_diffusivity_mm2_per_s": 1.2, "isochoric_heat_capacity_MJ_per_m3_K": 3.24, "heat_carriers": {"median_free_path_nm": 27, "median_speed_km_per_s": 3.5, "median_lifetime_ps": 6.5, "percent_of_heat_capacity_that_carries_half_the_heat": 0.4}, "frequency_below_which_heat_is_carried_cm-1": {"50%": 66, "90%": 123}, "percent_of_heat_by_frequency_cm-1": {"0 to 50": 35, "50 to 100": 47, "100 to 150": 10, "150 to 200": 1, "200 to 250": 1, "250 to 300": 1, "300 to 350": 2, "over 350": 4}, "percent_of_heat_by_branch": {"1": 25, "2": 37, "3": 29, "4": 0, "5": 0, "6": 0, "7 to 42": 7}, "modes_that_carry_the_most_heat": [{"branch": 3, "at": "q = (1/9, 0, 0)", "equivalent_wavevectors": 6, "frequency_cm-1": 49, "speed_km_per_s": 6.0, "lifetime_ps": 14, "percent_of_heat": 7.9}, {"branch": 2, "at": "q = (1/9, 0, 0)", "equivalent_wavevectors": 6, "frequency_cm-1": 34, "speed_km_per_s": 4.5, "lifetime_ps": 23, "percent_of_heat": 7.2}, {"branch": 1, "at": "q = (1/9, 0, 0)", "equivalent_wavevectors": 6, "frequency_cm-1": 27, "speed_km_per_s": 3.5, "lifetime_ps": 21, "percent_of_heat": 3.8}, {"branch": 3, "at": "q = (0, 1/9, 1/3)", "equivalent_wavevectors": 6, "frequency_cm-1": 71, "speed_km_per_s": 6.0, "lifetime_ps": 7.2, "percent_of_heat": 3.5}, {"branch": 3, "at": "q = (0, 0, 1/3)", "equivalent_wavevectors": 2, "frequency_cm-1": 50, "speed_km_per_s": 6.4, "lifetime_ps": 15, "percent_of_heat": 3.3}, {"branch": 2, "at": "q = (1/9, 0, 1/3)", "equivalent_wavevectors": 6, "frequency_cm-1": 40, "speed_km_per_s": 4.0, "lifetime_ps": 15, "percent_of_heat": 3.2}, {"branch": 3, "at": "q = (1/9, 0, 1/3)", "equivalent_wavevectors": 6, "frequency_cm-1": 74, "speed_km_per_s": 6.0, "lifetime_ps": 6.5, "percent_of_heat": 3.2}, {"branch": 1, "at": "q = (0, 0, 1/3)", "equivalent_wavevectors": 2, "frequency_cm-1": 31, "speed_km_per_s": 4.0, "lifetime_ps": 32, "percent_of_heat": 2.8}], "heat_capacity_weighted_anharmonic_linewidth_percent_of_frequency": 4.4, "cubic_forces_at_classical_thermal_displacements_percent_of_harmonic": 18, "four_phonon_percent_of_heat_carrying_phonons_scattering": 6, "tunnelling_percent_of_conductivity": 19}, "structure": {"cell": {"a": 5.516, "c": 14.574}, "sites": [["Li", "3a", 0, 0, 0], ["Li", "9b", 0.0059, 0.3893, 0.4619], ["Li", "9b", 0.0163, 0.7291, 0.564], ["Ta", "3a", 0, 0, 0.3475], ["O", "9b", 0.0487, 0.6766, 0.0949], ["O", "9b", 0.0555, 0.3539, 0.932]], "relaxed_in": "r²SCAN", "starting_structure": "a calculated one from the Materials Project"}, "ground_state": {"method": "r²SCAN", "program": "dft", "energy_above_hull_meV_per_atom": 35, "magnetic_order": "none"}, "notes_on_the_results": {"notes": ["The conductivity would be 6% higher without four-phonon scattering, and unchanged in the relaxation-time approximation.", "Our own correction for the longest sound waves, which phono3py's mesh samples poorly, gives 15% of the conductivity.", "At 300 K its phonons are strongly damped. Heat then also shifts their frequencies, which is left out, and can change the value by a third or more.", "A separate calculation of its harmonic spectrum, by frozen waves, found no imaginary mode at its own wavevectors."]}, "run_times": {"this_property": ["Drawing of randomly displaced supercells: 2 s on 4 vCPUs (AMD EPYC).", "r²SCAN single point, 78 runs: from 6 s (42 atoms, 18 k-points) to 11 s (56 atoms, 12 k-points) on 16 vCPUs, summing to 10 min.", "r²SCAN single point, 26 runs: from 9 s (42 atoms, 9 k-points) to 17 s (56 atoms, 9 k-points) on 4 vCPUs (AMD EPYC), summing to 5.7 min.", "r²SCAN DFPT permittivity and Born charges with their ground state (14 atoms, 4×4×4 k-mesh, 4×4×4 k-mesh for the density and further k-points of its own for the field's response): 6 s on 16 vCPUs (Intel Xeon).", "phono3py and FourPhonon, phonon Boltzmann transport with three-phonon scattering and randomly sampled four-phonon processes, after a fit of force constants to given forces (14 atoms, 729 three-phonon q-points): 8.1 min on 16 vCPUs (AMD EPYC).", "Together these used 5.3 vCPU-hours."]}}